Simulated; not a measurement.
{"formula": "CaPu2B10O19", "space_group": "C2", "property": "refractive index and optical absorption", "method": {"name": "r²SCAN by independent particles, moved to HSE06's gap, without excitons, local fields, phonons or spin–orbit coupling", "program": "dft", "known_error": "We have no test on magnets, and in our tests on 54 other crystals with direct gaps over 1.2 eV, it missed the refractive index measured below the gap by 3% on average."}, "notes": ["Spin–orbit coupling, which is left out, splits a partly filled f shell, and may change the gap and this spectrum markedly.", "The onsets share the error of HSE06's gap. We have no test on such magnets, and in our tests on four magnetic dioxides of actinides HSE06 missed the measured gap by 0.3 eV on average.", "Coordinates of k are in the reciprocal axes of the conventional cell.", "The remaining notes are on the crystal's structure and ground state.", "A partly filled 5f shell has several states in r²SCAN, and a calculation can end in one that is up to 0.1 eV per atom above the lowest, with another gap and another ranking of the magnetic orders.", "r²SCAN puts the filled 5f levels of plutonium too high and the empty ones too low, so the real gap may be much wider than r²SCAN's, as it was by 1.5 to 2 eV in our tests of three dioxides.", "With spin–orbit coupling a gap in r²SCAN is usually too narrow, so it needn't be nearer the real one than the gap without.", "r²SCAN can choose the wrong magnetic order, or give one to a crystal that really has none."], "caution": "Some of these results are doubtful; see the notes after them.", "values": {"refractive_index_at_long_wavelengths": 1.67, "electronic_permittivity": 2.8, "refractive_index_at_589_nm": 1.69, "refractive_index_at_589_nm_by_polarisation": {"along b": 1.67, "at 39° from a": 1.67, "at 40° from c": 1.71}, "birefringence_at_long_wavelengths": 0.044, "birefringence_at_589_nm": 0.046, "abbe_number": 76, "onset_of_direct_absorption_at_1_per_μm_eV": 3.68, "onset_above_band_gap_eV": 0.04, "onset_of_direct_absorption_at_10_per_μm_eV": 7.06, "direct_absorption_at_589_nm_per_μm": 0, "efficiency_of_an_ideal_solar_cell_0.5_μm_thick_by_direct_absorption_percent": 0.4}, "structure": {"cell": {"a": 10.93, "b": 6.527, "c": 9.064, "beta": 91.56}, "sites": [["Ca", "2a", 0, 0.0065, 0], ["Pu", "4c", 0.16, 0.1974, 0.6431], ["B", "4c", 0.0411, 0.5139, 0.3408], ["B", "4c", 0.0693, 0.8838, 0.3742], ["B", "4c", 0.113, 0.7536, 0.7711], ["B", "4c", 0.1754, 0.2049, 0.2931], ["B", "4c", 0.2327, 0.2126, 0.0275], ["O", "2b", 0, 0.9574, 0.5], ["O", "4c", 0.0126, 0.9001, 0.755], ["O", "4c", 0.0721, 0.3124, 0.3706], ["O", "4c", 0.0711, 0.5444, 0.7213], ["O", "4c", 0.1152, 0.6686, 0.3881], ["O", "4c", 0.1453, 0.1938, 0.1362], ["O", "4c", 0.147, 0.7445, 0.9288], ["O", "4c", 0.182, 0.0024, 0.3634], ["O", "4c", 0.1923, 0.1903, 0.8875], ["O", "4c", 0.2139, 0.8211, 0.6813]], "relaxed_in": "r²SCAN", "starting_structure": "a guess, made by putting other elements into another crystal's structure, and relaxing or resizing it with learned potentials"}, "ground_state": {"method": "r²SCAN", "program": "dft", "energy_above_hull_meV_per_atom": 0, "magnetic_order": "ferromagnetic", "kind_of_order_is_decided_in_this_method": false}, "notes_on_the_results": {"notes": ["Every transition is moved up by 2.65 eV, which makes the least direct gap 3.64 eV, as in HSE06. That is also its band gap, to within 0.02 eV.", "The transition across r²SCAN's least direct gap, at the zone-boundary point k = (0, 0, 0.5), is forbidden or nearly so: its Kane energy 2|p|²/m is under 0.01 eV. No transition at that point up to 3.0 eV higher has a mean Kane energy of 1 eV.", "Some polarisation reaches 1 per μm at 3.64 eV, and each has done so by 4.31 eV. But they don't all reach it at once until 6.61 eV.", "Up to 11 eV, the mean ε₂, smoothed by 0.1 eV, has peaks of 0.84 at 7.7 eV and 0.77 at 8.2 eV.", "The shift exceeds the gap that it corrects, so the strength of the absorption near the edge is uncertain. Where that absorption is strong, the index is uncertain too, even at long wavelengths. In a magnet one shift for all transitions is crude, and those within an ion's own shell, which colour many such crystals, are missing. With Pu, spin–orbit coupling could lower the edge by anything from almost nothing to about 1.2 eV, and no value from this spectrum is corrected for that. If p, d or f levels of Pu form a band edge, spin–orbit coupling mixes them, which can brighten a weak or forbidden transition, though not one that parity forbids, and can shrink the spread between polarisations. r²SCAN misplaces the f levels of Pu, so the transitions from or to them are unreliable.", "The remaining notes are on the crystal's structure and ground state.", "The ground state's moments on plutonium are the spins alone, without the orbital moments that spin–orbit coupling brings. The real moments on plutonium, and their order, may be quite different, or they may vanish.", "The magnetic order is undecided, since the lowest states are too close to rank with confidence."]}, "run_times": {"this_property": ["HSE06 single point with band energies, 2 runs (32 atoms, 24 k-points, bands at 2 k-points, spin-polarised): 5.0 to 5.7 min each on 16 vCPUs (AMD EPYC).", "PBEsol+U single point, 2 runs (32 atoms, 9 k-points, spin-polarised): 13 to 30 s each on 4 vCPUs (AMD EPYC).", "PBEsol+U search for the lowest filling of the orbitals (32 atoms, 9 k-points, spin-polarised, light settings): 40 s on 4 vCPUs (AMD EPYC).", "r²SCAN single point with independent-particle optics, 2 runs (32 atoms, 120 k-points, spin-polarised): 1.8 min (1 k-point for the optics, 68 empty bands) and 17 min (108 empty bands, k·p interpolation between the k-points) on 16 vCPUs (AMD EPYC).", "Together these used 8.1 vCPU-hours."]}}